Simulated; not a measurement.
{"formula": "C5H9NO2", "space_group": "P2_12_12_1", "property": "orbital make-up of the electronic states", "method": {"name": "r²SCAN+rVV10, with Löwdin's projections of the states", "program": "our DFT code", "known_error": "In our tests on 61 crystals, our DFT code and VASP agreed within 0.05 eV on a centre and 1 point on a share nine times in ten, but another choice of orbitals often changes a share by 10 to 60% of itself, and typically moves a centre by 0.1 eV, or by 0.3 for an early metal's d and 0.7 for a metal's p."}, "notes": ["Our DFT code projects the states on free atoms' orbitals, made orthogonal by Löwdin's method, and our own script averages over energy, so counts and shares are approximate.", "A shell's centre is the mean energy of the middle 80% of its filled states, over all its element's atoms, and its marks are the means around their 10% and 90% points. Its count includes its share of the bonds, so a formally empty shell has one too.", "What a shell has below the lowest energy that is counted, as in the 2s bands of N, O and F, is left out, so its count can be short.", "Energies are from the valence-band top, and states are counted down to −12 eV. A shell may have gaps between its marks, so its centre is a mean and needn't be a level. Weight in a distant band can pull a mark far out, and the centre too.", "The shares of the highest filled and the lowest empty state are means over any states that are degenerate with them. Those within 0.3 eV can differ, since a flatter band nearby can outweigh that state.", "The rest of the states lies in shells that aren't named, such as most elements' outer s, or in no orbital, as between the atoms.", "The remaining notes are on the crystal's structure and ground state.", "In a crystal of molecules, the gap in r²SCAN+rVV10 was typically 35 to 45% narrower than by G₀W₀ in our tests."], "caution": "The crystal's structure or ground state is in some doubt; see the notes after the results.", "structure": {"cell": {"a": 5.149, "b": 8.139, "c": 13.188}, "sites": [["C", "4a", 0.1031, 0.1103, 0.3896], ["C", "4a", 0.0953, 0.788, 0.7684], ["C", "4a", 0.1216, 0.6651, 0.8544], ["C", "4a", 0.1474, 0.1194, 0.2751], ["C", "4a", 0.2143, 0.9523, 0.4336], ["H", "4a", -0.0038, 0.1384, 0.0233], ["H", "4a", -0.0052, 0.1907, 0.2383], ["H", "4a", 0.0677, 0.3708, 0.717], ["H", "4a", 0.0629, 0.1295, 0.6112], ["H", "4a", 0.0036, 0.9223, 0.0096], ["H", "4a", 0.1029, 0.6125, 0.0902], ["H", "4a", 0.0658, 0.73, 0.6948], ["H", "4a", 0.1525, -0.0025, 0.2408], ["H", "4a", 0.225, 0.5539, 0.8306], ["O", "4a", 0.1079, 0.8212, 0.4104], ["O", "4a", 0.2251, 0.2533, 0.4314], ["N", "4a", 0.0775, 0.0348, 0.9928]], "relaxed_in": "r²SCAN+rVV10", "starting_structure": "a measured one from the Crystallography Open Database"}, "values": {"filled_shells": {"C 2p": {"electrons_per_atom": 2.7, "centre_eV": -4.99, "lower_mark_eV": -9.1, "upper_mark_eV": -2.4}, "H 1s": {"electrons_per_atom": 0.7, "centre_eV": -5.6, "lower_mark_eV": -9.8, "upper_mark_eV": -2.2}, "O 2p": {"electrons_per_atom": 4.6, "centre_eV": -3.14, "lower_mark_eV": -7.5, "upper_mark_eV": -0.3}, "N 2p": {"electrons_per_atom": 4.2, "centre_eV": -5.2, "lower_mark_eV": -9.3, "upper_mark_eV": -0.9}}, "shares_within_0.3_eV_of_the_valence_band_top_percent": {"O 2p": 72, "C 2p": 12, "N 2p": 6, "H 1s": 5, "the rest": 4}, "shares_within_0.3_eV_of_the_conduction_band_bottom_percent": {"C 2p": 46, "O 2p": 16, "N 2p": 14, "H 1s": 11, "the rest": 12}, "shares_of_the_highest_filled_state_percent": {"O 2p": 71, "C 2p": 14, "N 2p": 8, "H 1s": 4, "the rest": 3}, "shares_of_the_lowest_empty_state_percent": {"C 2p": 44, "O 2p": 15, "N 2p": 14, "H 1s": 14, "the rest": 12}}, "ground_state": {"method": "r²SCAN+rVV10", "program": "our DFT code", "energy_above_hull_meV_per_atom": 142, "magnetic_order": "none"}, "notes_on_the_results": {"notes": ["The remaining notes are on the crystal's structure and ground state.", "Its volume ends 8% smaller and its cell's a ends 6% shorter than in the measured structure from which it began. The calculation leaves out thermal and zero-point expansion."]}, "run_times": {"this_property": ["Our DFT code, r²SCAN+rVV10 single point with density of states (68 atoms, 45 k-points, 385-point k-mesh for the density of states): 68 s on 16 vCPUs (AMD EPYC)."]}}